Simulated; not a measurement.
{"formula": "MgGa9Al2", "space_group": "P6/mmm", "property": "optical response and colour of a metal", "method": {"name": "r²SCAN", "program": "dft", "known_error": "In our tests on 21 metals, its reflectance near 633 nm missed the measured one by 4 percentage points in the median, but by 19 to 28 in copper, TiN and AuAl₂, and in an earlier test by 38 in VN."}, "notes": ["The spectrum is that of independent particles, without local fields or spin–orbit coupling. The free electrons' damping isn't calculated, but taken as 0.1 eV. The transitions between bands are smeared by 0.1 eV, and their lifetimes, which would smooth peaks and dips, are left out.", "A reflectance is a flat surface's at normal incidence, and the colour is that of its mirror reflection in daylight. They and ε are means over polarisations. The film is free-standing and has that mean ε, and the sunlight is AM1.5G. The sphere is far smaller than the wavelength, and a value for a range is a mean over photon energy.", "The lowest plasmon is taken as the first energy at which ε₁ rises through zero with an ε₂ under 2, or under 5 if that zero is sharp. The strongest peak of energy loss can lie far higher. Over 8 eV ε₁ often grazes zero, so the plasmon can be many eV wide, and another zero could have counted. Its energy hasn't been tested against measurement."], "caution": "The crystal's structure or ground state is in some doubt; see the notes after the results.", "values": {"unscreened_plasma_energy_of_free_electrons_eV": 9.34, "least_unscreened_plasma_energy_over_polarisations_eV": 8.54, "polarisation_of_plasmon_and_onset": "across c", "lowest_plasmon_eV": 13.83, "interband_onset_eV": null, "reflectance_percent": {"450 nm": 92, "550 nm": 93, "633 nm": 93, "650 nm": 93}, "permittivity_at_633_nm": {"ε1": -56, "ε2": 16}, "interband_ε2": {"0.5 eV": 370, "0.75 eV": 177, "1 eV": 82, "1.25 eV": 43, "1.5 eV": 27, "2 eV": 14, "3 eV": 4.9, "5 eV": 0.99}, "plasmonic_quality_−ε1/ε2_at_633_nm": 3.5, "colour_CIELAB": {"L*": 97, "a*": 0, "b*": 0, "C*": 0}, "sunlight_absorbed_by_an_opaque_piece_percent": 7, "daylight_through_a_10_nm_film_percent": 10, "width_of_hyperbolic_range_eV": 0.0, "absorption_of_a_small_sphere_in_water_um2_per_um3": {"400 to 700 nm": 2.1, "700 to 1350 nm": 0.49}, "mean_interband_ε2_from_800_to_2500_nm": 117}, "structure": {"cell": {"a": 9.165, "c": 2.944}, "sites": [["Mg", "1a", 0, 0, 0], ["Ga", "3f", 0.5, 0, 0], ["Ga", "6m", 0.1746, 0.3492, 0.5], ["Al", "2c", "1/3", "2/3", 0]], "relaxed_in": "r²SCAN", "starting_structure": "a calculated one from the Alexandria database"}, "ground_state": {"method": "r²SCAN", "program": "dft", "energy_above_hull_meV_per_atom": 144, "magnetic_order": "none"}, "notes_on_the_results": {"notes": ["The free electrons' plasma energy is 9.34 eV (9.7 across c and 8.5 along c). The plasmon is given for light polarised across c, where the crystal conducts best. With the transitions between bands, the lowest plasmon lies at 13.83 eV, where that polarisation's ε₁ rises through zero and ε₂, with the free electrons' part, is 0.05.", "For light polarised across c, the ε₂ of the transitions between bands is already over 1 at 0.3 eV, the lowest energy that is looked at, so no onset is given. But it falls under 1 higher up. Counting only energies below 5 eV, it stays there longest from 4.75 eV, and that stretch lasts up to 20 eV, as far as is looked. A clear window, in which it stays under 1 just above the plasmon, is looked for only where the plasmon lies under 5 eV.", "At 633 nm, depending on the polarisation, it reflects 95% across c and 90% along c, a contrast of 4 points by the unrounded values.", "The absorption of a small sphere of it in water has no strong, clear peak between 0.5 and 5 eV, but rises to 22 μm² per μm³ by 5 eV. The sphere's plasmon needs ε₁ near −3.5 and a small ε₂.", "The remaining notes are on the crystal's structure and ground state.", "Another structure of this formula, one from Alexandria in space group P4/mmm, lies 28 meV per atom below the crystal."]}, "run_times": {"this_property": ["r²SCAN single point with independent-particle optics (12 atoms, 375 k-points, 133 bands, k·p interpolation between the k-points): 2.5 min on 4 vCPUs (Intel Xeon)."]}}